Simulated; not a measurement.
{"formula": "ZrSe2S", "space_group": "P2_1/m", "property": "electronic permittivity and Born charges", "method": {"name": "HSE06 perturbation theory, with the ions held, on the structure from r²SCAN+rVV10", "program": "dft", "known_error": "In our tests of HSE06 on 19 crystals without moments, the electronic permittivity was typically 2% from the measured one, and at worst 35% too low."}, "notes": ["The indices and the reflectance, at normal incidence, hold well below the gap and above the vibrations, and the polarisability is by Clausius and Mossotti's relation. A single permittivity is a mean over directions, and the single index and the reflectance follow from the mean electronic permittivity. The principal indices are listed lowest first, and the birefringence is their spread.", "Tensors have x along a and y in the plane of a and b, and a Born tensor is that of the atom at its site's listed position, with a row for each direction of the field. An element's sites are numbered in the structure's order.", "The structure's stability wasn't tested in HSE06."], "caution": "Some of these results are doubtful; see the notes after them.", "values": {"electronic_permittivity": 8.38, "refractive_index": 2.89, "principal_refractive_indices": [2.445, 2.947, 3.237], "birefringence": 0.792, "reflectance_below_the_gap": 0.237, "electronic_polarisability_Å3_per_formula_unit": 15.4, "electronic_permittivity_tensor": [[10.5, 0, -0.03], [0, 8.68, 0], [-0.03, 0, 5.98]], "born_charges_e": [{"site": "Zr", "mean": 3.54, "tensor": [[2.72, 0, 0.02], [0, 5.6, 0], [0.04, 0, 2.3]]}, {"site": "Se1", "mean": -0.79, "tensor": [[-0.46, 0, 0.27], [0, -1.49, 0], [-0.63, 0, -0.43]]}, {"site": "Se2", "mean": -0.66, "tensor": [[0.08, 0, -0.26], [0, -1.56, 0], [0.62, 0, -0.5]]}, {"site": "S", "mean": -2.09, "tensor": [[-2.33, 0, -0.03], [0, -2.55, 0], [-0.03, 0, -1.37]]}]}, "structure": {"cell": {"a": 5.288, "b": 3.709, "c": 9.36, "beta": 97.61}, "sites": [["Zr", "2e", 0.2167, 0.25, 0.3536], ["Se", "2e", 0.0512, 0.25, 0.8226], ["Se", "2e", 0.6108, 0.25, 0.8305], ["S", "2e", 0.7375, 0.25, 0.4497]], "relaxed_in": "r²SCAN+rVV10", "starting_structure": "a calculated one from the Open Quantum Materials Database"}, "ground_state": {"method": "r²SCAN+rVV10", "program": "dft", "energy_above_hull_meV_per_atom": 0, "magnetic_order": "none"}, "notes_on_the_results": {"notes": ["Those differ slightly, which adds to the error of any difference between the runs, and can by itself fail a check.", "The field's first k-mesh was too coarse, so HSE06's response is from a finer one.", "Light that passes straight through the layers has indices of 2.946 and 3.237, which differ by 0.290.", "Where the gap without exact exchange is narrow or closed, as it is here, HSE06's electronic permittivity can be far off.", "The remaining notes are on the crystal's structure and ground state.", "At its size, the gap in r²SCAN+rVV10 is typically 20 to 40% too narrow, by our tests, and can be under half the real one."]}, "run_times": {"this_property": ["HSE06 single point (8 atoms, 48 k-points): 14 s on 16 vCPUs (AMD EPYC).", "HSE06 DFPT permittivity and Born charges with their ground state (8 atoms, 48 k-points): 13 min on 16 vCPUs (AMD EPYC).", "r²SCAN DFPT permittivity and Born charges with their ground state (8 atoms, 48 k-points): 65 s on 16 vCPUs (AMD EPYC).", "r²SCAN DFPT permittivity and Born charges with their ground state (8 atoms, 126 k-points, 840-point k-mesh for the density and further k-points of its own for the field's response): 2.1 min on 16 vCPUs (AMD EPYC).", "HSE06 DFPT permittivity and Born charges with their ground state (8 atoms, 192 k-points, further k-points of its own for the field's response): 4.0 min on 32 vCPUs (AMD EPYC).", "Together these used 6.5 vCPU-hours."]}}